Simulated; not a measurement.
{"fragment": "F", "formula": "F", "covered_by": "CN*, 4 in the cell, or 3.9 a nm²", "face": "Ru(0001)", "about": "Part of a network of reactions for the thermal atomic layer deposition of Ru on itself. The slab was cut from the crystal at rev-vdW-DF2's lattice (a = 2.711, c = 4.276 Å), and is 6.4 Å thick, with its lowest 50% of atoms held. In rev-vdW-DF2's tests of this slab with Cl, CO and an adatom, a finer k-mesh than the energies' moved an energy of adsorption by up to 0.01 eV (0.5%), a wider cell (where the site was the same) by 0.01 eV (0.6%), and more held layers by 0.07 eV (3.3%), where the percentages are of those energies' mean size.", "method": "Plane-wave PAW DFT in our DFT code. rev-vdW-DF2 made the structures and vibrations, from starts that learned potentials proposed, and r²SCAN+rVV10, optB88-vdW and RPBE are single points on those structures. optB88-vdW is close kin to rev-vdW-DF2, so their agreement shows little. RPBE has no dispersion, so it binds large fragments too weakly, to the slab and to each other. A star marks what is adsorbed. Energies are electronic, with no zero-point energy unless they say so. PET-MAD ran with D3 dispersion. The slab is Ru64, with its lowest 32 atoms held, in a cell of 1.02 nm² by 22.5 Å, with a dipole correction. Its k-mesh is 2×2 shifted for structures and 3×3 shifted for energies, which are extrapolated from a Gaussian smearing of 0.2 eV. Each energy had a search for lower electronic states. rev-vdW-DF2's also tested for a magnet, and the other methods have spin only where it found one. In a bond or a structure the slab's atoms are marked (s) and the layer's (l), and z is from the slab's highest atom under the layer alone. Atoms count as bonded within 1.22 times the sum of their covalent radii plus 0.1 Å, and hollows of different stacking aren't told apart. Wavenumbers are with the slab held still, so by the reduced mass the stretch of a bond to one of its atoms is too low, by up to about half where that atom is much the lighter. The layer is held still too, so the stretch of a heavy atom's bond to one of its light atoms can be several times too low. The layer's copies are spectators, and whatever the equation names is added to them. Every structure has that same count, which stay whole on the slab but are arranged anew, and its energy is taken against the layer alone, as its own search arranged it, which needn't be the lowest way. What is added can squeeze the spectators into the rest of a small cell, which can cost more than on a wide face at this coverage. Only a metal atom that is added, bare or in a complex, may bond to spectators, and not if one of its ligands is their like. Any other bond to one counts as another species, and so as another step. Whether such a layer would form, or last at a process's temperature, isn't tested here.", "the_layer_alone_in_rev-vdW-DF2": {"copies_by_their_bonds": {"C to 3 Ru; N to 2 Ru": 4}}, "known_errors": ["Against 9 binding energies of H, O and small molecules on Ru, Rh and Ir, derived from measurements, the mean absolute error was 0.33 eV (29% of the mean size) in rev-vdW-DF2, 0.49 (43%) in r²SCAN+rVV10, 0.33 (29%) in optB88-vdW and 0.29 (25%) in RPBE. In rev-vdW-DF2, all of them were too strong. RPBE's error is mostly that of NH₃ and two alkanes, which it binds too weakly or not at all. In rev-vdW-DF2, 7 differences between them of over 0.2 eV (0.61 on average) were 25% off, and 100% had the right sign. So rev-vdW-DF2 missed our pass mark (0.2 eV and 25%, with differences under 50% off and 85% right in sign). Trends between faces are barely tested. No measured case had a halogen, a precursor or a large ligand, or was on Mo or a compound.", "That check is of clean faces. Among spectators only two values were checked, water's binding among O on Ru and CO's barrier to burning among O on Rh (with 0.44 of a layer, against the measured 0.5), and the mean absolute error was 0.18 eV (20% of the mean size) in rev-vdW-DF2, 0.33 (37%) in r²SCAN+rVV10, 0.18 (21%) in optB88-vdW and 0.27 (30%) in RPBE. These are too few for a pass.", "A lower arrangement may exist. A fragment that is no step's reactant has seldom had such a start.", "Of 161 random states and tops on covered faces, a search twice as long from another seed found one lower by over 0.1 eV for 29 (18%), by 1.12 eV at most, and only a higher one for 25. It found one for 1 of the 2 that had none.", "In 14 random cases with no spin in the narrower cells, VASP's r²SCAN+rVV10 gave the saddles' heights over their two ends within 0.008 eV of this program's on average (1.0% of their mean size), and 0.04 eV at worst."], "search": "The learned potential PET-MAD relaxed 72 starts, and then 32 changes to the lowest. Some were set aside, as it bonded to a spectator (4 starts). Another learned potential relaxed the lowest again. DFT relaxed 5 of the proposed structures.", "reaction": "F(g) → F*", "its_energy_eV": {"covered": {"rev-vdW-DF2": -4.02, "r²SCAN+rVV10": -3.88, "optB88-vdW": -4.01, "RPBE": -3.49, "range": "0.53 eV, 14% of their mean size (0.14 eV without RPBE)", "signs": "agree"}, "clean": {"rev-vdW-DF2": -4.28, "r²SCAN+rVV10": -4.22, "optB88-vdW": -4.25, "RPBE": -3.74}}, "rise_from_the_clean_face_eV": {"rev-vdW-DF2": 0.26, "r²SCAN+rVV10": 0.34, "optB88-vdW": 0.25, "RPBE": 0.25, "range": "0.09 eV, 33% of their mean size (0.09 eV without RPBE)", "signs": "agree"}, "in_rev-vdW-DF2": {"bonded": "F to 1 Ru", "bonded_on_the_clean_face": "F to 3 Ru", "bonds_to_the_slab_Å": {"F1–Ru(s)": [1.93]}, "bader_charge_e": -0.58, "work_function_eV": {"the_layer_alone": 6.03, "with_it": 6.33}, "wavenumbers_cm-1": "112 125 495", "to_the_nearest_spectators_Å": ["F1–C(l) 3.14", "F1–C(l) 3.22", "F1–C(l) 3.82"], "structure_Å": "F1 0.00 0.00 1.91; Ru(s) -0.16 0.04 -0.02; C(l) -0.42 3.07 1.43; C(l) -2.92 -1.27 1.43; C(l) 1.15 -3.62 1.44"}, "run_times": ["a search for a fragment's layers with the learned potential PET-MAD (92 atoms): 2,597 s on 16 vCPUs (AMD EPYC).", "anneals by molecular dynamics, and relaxations with a learned potential, and not DFT (72 atoms): 76 s on one shared H100.", "relaxations with a learned potential, and not DFT, 2 runs (72 to 73 atoms): 1 to 2 s each on one shared H100.", "rev-vdW-DF2 relaxation of a slab in our DFT code, 9 runs (72 to 73 atoms): 41 to 135 s each on 16 vCPUs (AMD EPYC, Intel Xeon).", "rev-vdW-DF2 single point on a slab in our DFT code, with a search for lower electronic states, 4 runs (72 to 73 atoms): 35 to 792 s each on 16 vCPUs (AMD EPYC, Intel Xeon).", "a search for a fragment's poses with the learned potential PET-MAD (65 atoms): 40 s on 16 vCPUs (AMD EPYC).", "a search for a fragment's poses among spectators with the learned potential PET-MAD (73 atoms): 237 s on 16 vCPUs (Intel Xeon).", "r²SCAN+rVV10 single point on a slab in our DFT code, with a search for lower electronic states, 2 runs (72 to 73 atoms): 113 to 116 s each on 16 vCPUs (AMD EPYC).", "optB88-vdW single point on a slab in our DFT code, with a search for lower electronic states, 2 runs (72 to 73 atoms): 60 to 67 s each on 16 vCPUs (AMD EPYC, Intel Xeon).", "RPBE single point on a slab in our DFT code, with a search for lower electronic states, 2 runs (72 to 73 atoms): 32 to 40 s each on 16 vCPUs (AMD EPYC).", "rev-vdW-DF2 force constants of an adsorbate by finite differences in our DFT code (73 atoms): 105 s on 16 vCPUs (Intel Xeon)."]}